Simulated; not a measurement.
{"formula": "RbLi3Pa4O12", "space_group": "Im-3", "property": "spin–orbit splittings at the band edges", "method": {"name": "r²SCAN with spin–orbit coupling", "program": "dft", "known_error": "In our tests on 11 semiconductors with no atom heavier than tellurium, r²SCAN's split-off energies were typically 5% under the measured ones (in Carrier and Wei, arXiv:cond-mat/0403409), while its gaps are usually too narrow, and its spin splittings have had only one test against measurement (Sakano et al., arXiv:1205.3005)."}, "notes": ["The bands, and so the gap, were made self-consistent with spin–orbit coupling, with no atom moved.", "The crystal has an inversion, which with time reversal keeps every level twofold, so no band's spins are split.", "The remaining notes are on the crystal's structure and ground state.", "Few compounds of Pa have been made, so a missing competing phase is likelier than usual.", "Where empty 5f levels set the gap, that in r²SCAN can be far narrower than a hybrid functional's, and we haven't tested it against measurement.", "With spin–orbit coupling a gap in r²SCAN is usually too narrow, so it needn't be nearer the real one than the gap without."], "caution": "Some of these results are doubtful; see the notes after them.", "structure": {"cell": {"a": 8.23}, "sites": [["Rb", "2a", 0, 0, 0], ["Li", "6b", 0, 0.5, 0.5], ["Pa", "8c", 0.25, 0.25, 0.25], ["O", "24g", 0, 0.1815, 0.3082]], "relaxed_in": "r²SCAN", "starting_structure": "a calculated one from the Alexandria database"}, "values": {"r²SCAN_gap_without_the_coupling_eV": 3.53, "r²SCAN_gap_with_the_coupling_eV": 2.97, "valence_top_at": "Γ", "conduction_bottom_at": "H", "valence_spin_splitting_meV": 0, "valence_spin_splitting_coefficient_α_eV_Å": 0, "conduction_spin_splitting_meV": 0, "conduction_spin_splitting_coefficient_α_eV_Å": 0}, "ground_state": {"method": "r²SCAN", "program": "dft", "energy_above_hull_meV_per_atom": 88, "magnetic_order": "none"}, "notes_on_the_results": {"notes": ["Without the coupling, the valence edge at Γ is a threefold level. With it, the second pair of levels there lies under 1 meV lower than the first, and the third 779 meV lower. The closest fit to one threefold level has a split-off energy of 779 meV. That doesn't count as a value, since without the coupling another level lies 405 meV lower, and the coupling here may be strong enough to mingle the two.", "Without the coupling, the conduction edge isn't a threefold level that lies clear of the other bands, so it gets no split-off energy."]}, "run_times": {"this_property": ["r²SCAN+SOC single point with band energies (20 atoms, 32 k-points, with a search for the band edges over many further k-points): 14 s on 16 vCPUs (Intel Xeon)."]}}